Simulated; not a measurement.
{"formula": "Ir2S3", "space_group": "R-3c", "property": "band gap", "method": {"name": "HSE06, without phonons or spin–orbit coupling, but for the values that name the coupling", "program": "dft", "known_error": "In our tests on nine compounds of Pd, Pt or Ir without moments, none an oxide, fluoride or chloride, HSE06 missed the measured gap by 0.3 eV on average, either way."}, "notes": ["In our tests on eight semiconductors of Ru or Ir, HSE06's gaps were 0.3 eV wider than measured on average, and r²SCAN's were the nearer in six.", "HSE06's band edges were sought on its k-mesh, at points where the ground state's bands lie at or near their edges, and where its own levels pointed to a narrower gap. So a place that symmetry doesn't fix is usually taken from those bands, and is only rough.", "The change that spin–orbit coupling makes to the gap is from HSE06 made self-consistent with it.", "Coordinates of k are in the reciprocal axes of the conventional cell."], "values": {"band_gap_eV": 2.03, "gap_type": "indirect", "valence_top_at": "Γ", "conduction_bottom_at": "near k = (0.14, 0.43, 1)", "least_direct_gap_eV": 2.18, "least_direct_gap_at": "near k = (0.17, 0.22, 0.93)", "band_gap_with_spin_orbit_eV": 1.91, "least_direct_gap_with_spin_orbit_eV": 2.11}, "structure": {"cell": {"a": 5.999, "c": 15.771}, "sites": [["Ir", "12c", 0, 0, 0.1483], ["S", "18e", 0.2969, 0, 0.25]], "relaxed_in": "r²SCAN", "starting_structure": "a calculated one from the Materials Project"}, "ground_state": {"method": "r²SCAN", "program": "dft", "energy_above_hull_meV_per_atom": 0, "band_gap_eV": 1.35, "band_gap_with_spin_orbit_eV": 1.26, "magnetic_order": "none"}, "run_times": {"this_property": ["HSE06 single point with band energies, 2 runs (10 atoms): 11 s (3×3×3 k-mesh, bands at 2 k-points) and 27 s (108 k-points, bands at 5 k-points) on 16 vCPUs (AMD EPYC).", "HSE06+SOC single point with band energies (10 atoms, 3×3×3 k-mesh, bands at 2 k-points): 70 s on 16 vCPUs (AMD EPYC).", "Together these used 29 vCPU-minutes."]}}